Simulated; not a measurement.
{"formula": "PbAt2", "space_group": "R-3m", "property": "one free layer's structure and bands, and the energy to peel it off the crystal", "method": {"name": "r²SCAN+rVV10, with HSE06 for the gap that is marked so", "program": "dft", "known_error": "In our tests its exfoliation energies lay within the wide scatter of measurements for three crystals and 35% under the one measurement for a fourth, the gaps of 11 monolayers were on average a fifth narrower than tunnelling spectra give on a substrate (which itself narrows them), and the ionisation energies of three dichalcogenides were within 0.15 eV of the usual values on a substrate, so that with the narrow gaps their affinities came out 0.4 to 0.6 eV too large, while wide-gap BN's ionisation energy was 1.5 eV too small. Those tests were all without HSE06."}, "notes": ["The layer's other figures leave out spin–orbit coupling.", "The layer was relaxed with about 14 Å of vacuum between its images, keeping its symmetry, and wasn't tested for distortions or unstable vibrations. Its cell is converged to about 0.3% by its stress, with any steps made between relaxations in fixed cells.", "The space group and the ground state are the bulk crystal's, as are the sizes of the errors in the later notes, though their warnings about the method hold for the layer too.", "The remaining notes are on the crystal's structure and ground state.", "Nearly all the compounds of At from which the hull is built are copies of like elements' compounds, so a missing competing phase is likelier than usual.", "Spin–orbit coupling, left out unless a result names it, is strong in At. In our r²SCAN tests it raised four astatides' formation energies by 0.2 eV per At atom, lowered KAtF₄'s by as much, and narrowed the astatides' gaps by up to 0.9 eV.", "The ground state's two gaps alone don't show whether spin–orbit coupling has inverted the bands.", "Without spin–orbit coupling, the gap in r²SCAN+rVV10 of a compound of Pb, Bi or Po can be far wider than the real one, as it is in PbTe and Bi₂Te₃.", "With spin–orbit coupling a gap in r²SCAN+rVV10 is usually too narrow, unless the bands are inverted, so it needn't be nearer the real one than the gap without."], "caution": "Some of these results are doubtful; see the notes after them.", "values": {"exfoliation_energy_meV_per_Å2": 13.0, "exfoliation_energy_meV_per_atom": 80, "exfoliation_energy_from_a_better_stacking_meV_per_Å2": 13.4, "layer_band_gap_eV": 2.39, "layer_gap_is_direct": false, "layer_least_direct_gap_eV": 2.78, "layer_valence_top_at": "a point 0.3 of the way from Γ to K", "layer_conduction_bottom_at": "Γ", "layer_band_gap_hse06_eV": 2.66, "layer_band_gap_with_spin_orbit_eV": 1.14, "layer_ionisation_energy_eV": 6.1, "layer_electron_affinity_eV": 3.71, "layer_magnetic_order": "none", "layer_thickness_between_outermost_nuclei_Å": 3.95, "layer_strain_when_freed_percent": 0.0, "layer_spacing_in_the_crystal_Å": 7.31, "shortest_contact_between_layers_Å": 4.28}, "structure": {"free_layer": {"layer_group_in_its_standard_setting": "p-3m1", "cell": {"a": 4.606, "b": 4.606, "gamma": 120.0}, "columns": ["element", "x", "y", "height_Å"], "atoms": [["Pb", 0.0, 0.0, 0.0], ["At", 0.3333, 0.6667, -1.974], ["At", 0.6667, 0.3333, 1.974]], "relaxed_in": "r²SCAN+rVV10"}, "bulk_crystal": {"cell": {"a": 4.606, "c": 21.919}, "sites": [["Pb", "3a", 0, 0, 0], ["At", "6c", 0, 0, 0.2433]], "relaxed_in": "r²SCAN+rVV10", "starting_structure": "a guess, made by putting other elements into another crystal's structure, with its cell estimated from like compounds, by learned potentials and a fit to DFT's volumes"}}, "ground_state": {"method": "r²SCAN+rVV10", "program": "dft", "energy_above_hull_meV_per_atom": 0, "magnetic_order": "none"}, "notes_on_the_results": {"notes": ["By an estimate from runs of rigid layers, the crystal would gain 0.4 meV/Å² by sliding its layers to another stacking.", "Where the edges lie is less sure than the gap, since other valleys may come close.", "In HSE06, by the DFT code, at the same positions and without spin–orbit coupling, the layer's gap is 2.66 eV, indirect by 0.40 eV. The crystal's gap in HSE06 is 2.11 eV.", "In the DFT code's r²SCAN+rVV10, the layer's gap is 1.14 eV with spin–orbit coupling and 2.39 eV without.", "The shortest contact between the crystal's layers is At–At, which may be partly a chemical bond, unlike those in the van der Waals crystals of our tests."]}, "run_times": {"this_property": ["r²SCAN+rVV10 single point, 7 runs (3 atoms): from 6 s to 13 s (both of those: 100 k-points) on 4 vCPUs (Intel Xeon), summing to 70 s.", "r²SCAN+rVV10 relaxation in a fixed cell (3 atoms, 25 k-points, cell with vacuum, 2 steps): 19 s on 4 vCPUs (AMD EPYC).", "r²SCAN+rVV10 single point with band energies, 10 runs (3 atoms, 25 k-points, cell with vacuum): from 10 s (bands at 12 k-points) to 19 s (bands at 39 k-points) on 4 vCPUs (Intel Xeon), summing to 2.5 min.", "HSE06 single point with band energies, 2 runs (3 atoms): 21 s (36 k-points, bands at 3 k-points, cell with vacuum) and 21 s (108 k-points, bands at 2 k-points) on 16 vCPUs (AMD EPYC).", "r²SCAN+rVV10+SOC single point with band energies (3 atoms, 36 k-points, bands at 12 k-points, cell with vacuum): 49 s on 4 vCPUs (Intel Xeon).", "r²SCAN+rVV10+SOC single point with band energies (3 atoms, 36 k-points, with a search for the band edges over many further k-points, cell with vacuum): 67 s on 16 vCPUs (AMD EPYC).", "Together these used 48 vCPU-minutes."]}}